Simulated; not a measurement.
{"formula": "Zr2Rh5Ge", "space_group": "Pbam", "property": "orbital make-up of the electronic states", "method": {"name": "r²SCAN, with Löwdin's projections of the states", "program": "our DFT code", "known_error": "In our tests on 61 crystals, our DFT code and VASP agreed within 0.05 eV on a centre and 1 point on a share nine times in ten, but another choice of orbitals often changes a share by 10 to 60% of itself, and typically moves a centre by 0.1 eV, or by 0.3 for an early metal's d and 0.7 for a metal's p."}, "notes": ["Our DFT code projects the states on free atoms' orbitals, made orthogonal by Löwdin's method, and our own script averages over energy, so counts and shares are approximate.", "A shell's centre is the mean energy of the middle 80% of its filled states, over all its element's atoms, and its marks are the means around their 10% and 90% points. Its count includes its share of the bonds, so a formally empty shell has one too.", "Energies are from the Fermi level, and states are counted down to −12 eV, or −17 for Zr 4d, Ge 4s and Ge 4p. A shell may have gaps between its marks, so its centre is a mean and needn't be a level. Weight in a distant band can pull a mark far out, and the centre too.", "Densities of states are of both spins, and are converged to about 5%, except beside narrow peaks and in dips. Those at the Fermi level are averaged over about 0.1 eV, so beside a steep edge they take in its tail.", "The rest of the states lies in shells that aren't named, such as most elements' outer s, or in no orbital, as between the atoms. Most metals' empty p shells aren't projected on, so their neighbours' counts and shares take in part of that weight."], "structure": {"cell": {"a": 5.556, "b": 10.906, "c": 4.028}, "sites": [["Zr", "4g", 0.1839, 0.1402, 0], ["Rh", "2b", 0, 0, 0.5], ["Rh", "4g", 0.1907, 0.3927, 0], ["Rh", "4h", 0.0626, 0.7448, 0.5], ["Ge", "2d", 0, 0.5, 0.5]], "relaxed_in": "r²SCAN", "starting_structure": "a calculated one from the Alexandria database"}, "values": {"filled_shells": {"Zr 4d": {"electrons_per_atom": 2.9, "centre_eV": -3.23, "lower_mark_eV": -5.2, "upper_mark_eV": -1.1}, "Rh 4d": {"electrons_per_atom": 8.3, "centre_eV": -2.74, "lower_mark_eV": -4.7, "upper_mark_eV": -1.0}, "Ge 4s": {"electrons_per_atom": 1.3, "centre_eV": -9.77, "lower_mark_eV": -10.3, "upper_mark_eV": -5.2}, "Ge 4p": {"electrons_per_atom": 2.8, "centre_eV": -4.14, "lower_mark_eV": -5.8, "upper_mark_eV": -1.3}}, "states_at_the_fermi_level_per_eV_per_atom": 0.45, "mean_states_per_eV_per_atom_in_ranges_from_the_fermi_level": {"−1.5 to 0 eV": 0.88, "−0.3 to 0 eV": 0.47, "0 to 0.3 eV": 0.36, "0 to 1.5 eV": 0.32}, "shares_at_the_fermi_level_percent": {"Rh 4d": 80, "Zr 4d": 8, "Ge 4p": 4, "Ge 4s": 1, "the rest": 8}, "states_at_the_fermi_level_per_eV_per_atom_of_its_element": {"Zr 4d": 0.14, "Rh 4d": 0.57, "Ge 4s": 0.023, "Ge 4p": 0.15}}, "ground_state": {"method": "r²SCAN", "program": "our DFT code", "energy_above_hull_meV_per_atom": 0, "magnetic_order": "none"}, "notes_on_the_results": {"notes": ["Within 1.5 eV of the Fermi level the density of states, per eV and atom and averaged over about 0.1 eV, is highest (1.32) at the lower end of that range. Within 1.5 eV of the Fermi level it is lowest (0.020) at +0.55 eV."]}, "run_times": {"this_property": ["Our DFT code, r²SCAN single point with density of states (16 atoms, 252 k-points, 1,152-point k-mesh for the density of states): 58 s on 16 vCPUs (AMD EPYC)."]}}